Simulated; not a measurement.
{"material": "amorphous SiO₂/largely crystalline HfO₂ with an oxide layer of 75% V and 25% Tc", "family": "dipole layers between amorphous silica and largely crystalline hafnia", "design": {"dopant": "Tc", "codopant": "V", "share": 75}, "added_cations_1e14_per_cm2": {"Tc": 1.81, "V": 5.44}, "method": "Learned potentials made this structure. NEP89 quenched the two films, and PET-MAD relaxed them, and then, with every mass set to 25 u, melted the middle of the stack at 5000 K, held it at 3200 K for 4.5 ps, cooled it to 1400 K in 9 ps and then to 100 K, and relaxed it. r²SCAN at 500 eV (PAW, Γ point, dipole correction) then relaxed it for up to 12 steps, towards 0.12 eV/Å. Atoms tagged 0 stayed where the potentials put them, and those tagged 2 moved as one body. The undoped stacks' and crystalline oxides' values were calculated beforehand in the DFT code, with the same PAW files. A threshold shift is the vacuum step of a blank, which is the same stack with a layer of HfO₂, less this stack's. In trials with Tc alone, no chain of bonds joined the silica to the hafnia in 8 of 11 cells. The shift of such a cell is that of two separate faces with the oxide between them, and not of a bonded gate stack.", "check_against_measurements": "This method missed its check: for six elements, differences between mean shifts were 0.32 V off, where 0.25 was allowed and predicting no change gives 0.44. That supports a large change's direction, and not its size. The other quantities are unchecked. No measured shift was compared for Tc. No measured shift was compared for V.", "limits": "There is no silicon channel, gate metal or fixed charge, and the layer was put at the interface by hand. The potentials have no explicit long-range electrostatics. PET-MAD's energies favour large dipoles more than r²SCAN's do, so it probably exaggerates differences between layers. The slab's free faces can set its gap. The melt's height is fixed by an assumed volume for each oxide, which the added thickness mostly repeats.", "note": "This is one small glass. Its step scatters from glass to glass by 0.6 to 1.2 V, depending on the layer, so only the mean of many is a prediction. A state's shares are as the DFT code divides it among the atoms, and another division would give other shares.", "zero_of_the_shifts": "The blank only adds HfO₂ to HfO₂, which should shift nothing, yet its vacuum step lies 0.26 ± 0.05 V from that of the stack with no layer, for an unknown cause. So the zero of these shifts is unsure by about that much, and those from the blank were mostly more negative than the measured ones. This layer's mean shift is negative from the blank and positive from the stack with no layer, so the calculation doesn't show which way it moves a threshold.", "r2SCAN": {"vacuum_step_hafnia_less_silica_eV": -1.444, "slab_gap_eV": 1.226, "highest_filled_state_shares": {"O": 0.95, "Si": 0.0, "Hf": 0.05, "V": 0.0, "Tc": 0.0}, "lowest_empty_state_shares": {"O": 0.48, "Si": 0.0, "Hf": 0.03, "V": 0.03, "Tc": 0.46}, "threshold_shift_V": -0.106, "largest_force_left_eV_per_angstrom": 0.114, "dopants": {"Tc": {"effective_coordination_number": 4.08, "oxygen_bond_angstrom": 1.738, "share_of_its_oxygens_on_Si": 0.0, "share_of_its_oxygens_on_Hf": 0.44}, "V": {"effective_coordination_number": 3.77, "oxygen_bond_angstrom": 1.717, "share_of_its_oxygens_on_Si": 0.23, "share_of_its_oxygens_on_Hf": 0.45}}, "Si_O_Si_bridges": 45, "oxygens_on_one_Si": 6, "O_O_bonds": 0}, "structure_from_the_learned_potentials": {"cell_angstrom": [10.5, 10.5, 31.0], "elements": "O O Si O O O O O O O Si O O O Si Si O O Si Si O O Si Si O O Si O Si Si O Si Si Si Si Si O Si Si O Si O Si O O O O O Si O O O O O O Si O O O O O O O Si O O Si O O O O O Hf O O Hf O O O O O Hf Hf Hf O Hf O O O O Hf O O O Hf O O Hf Hf O O O O O O O Hf O O O Hf Hf Hf O O O O O O O O Hf O O O Hf Hf Hf O Hf O Hf O O Hf O O O O Hf Hf Hf O O O O O O V O O O O O O O V V Tc O O V O O V Tc O O O V O O O O", "tags": "010111010010110100001001011111000111000000000101000011110111110111111000211212212211112222212211112211211212211121122121221121121222211211221221111111111111111111111111111111", "positions_angstrom": [[8.918, 8.432, 8.565], [2.606, 9.707, 12.511], [9.775, 1.052, 7.331], [7.82, 10.162, 10.304], [9.616, 8.346, 11.06], [5.75, 1.095, 11.434], [4.837, 8.443, 8.163], [9.856, 6.861, 13.281], [6.283, 1.078, 8.779], [0.777, 1.049, 6.744], [6.54, 8.03, 12.081], [5.702, 6.305, 5.734], [0.626, 0.404, 11.278], [4.891, 6.378, 10.084], [7.134, 6.383, 6.607], [1.123, 10.342, 12.714], [3.78, 4.45, 5.479], [2.109, 9.531, 5.619], [1.842, 8.138, 6.46], [5.511, 2.351, 8.133], [7.823, 8.474, 12.986], [2.535, 3.349, 7.433], [4.111, 5.93, 6.13], [8.873, 3.402, 10.571], [6.579, 3.515, 7.91], [10.463, 9.364, 13.294], [0.481, 1.481, 10.101], [3.344, 7.41, 11.784], [9.43, 8.28, 12.674], [8.39, 8.676, 10.051], [4.159, 5.885, 7.754], [8.142, 3.76, 7.632], [2.794, 3.078, 9.002], [2.568, 2.048, 13.942], [2.388, 4.3, 11.787], [0.246, 5.597, 13.699], [8.94, 2.442, 7.032], [2.239, 0.499, 6.317], [9.228, 8.556, 6.974], [8.087, 7.658, 6.205], [5.133, 6.892, 8.597], [8.111, 5.044, 6.607], [3.501, 2.99, 6.169], [4.367, 2.756, 9.202], [4.866, 2.257, 6.659], [10.394, 2.865, 10.698], [2.849, 6.98, 5.811], [8.54, 4.31, 11.866], [3.508, 9.333, 8.492], [3.264, 0.193, 7.598], [6.653, 6.576, 8.149], [2.259, 8.384, 8.029], [7.134, 7.781, 10.571], [1.26, 5.262, 12.472], [2.302, 2.908, 12.582], [3.7, 8.981, 11.598], [0.204, 7.961, 6.517], [2.347, 4.184, 10.145], [7.839, 2.196, 10.578], [5.829, 6.628, 12.515], [7.925, 3.372, 15.506], [1.401, 0.921, 13.871], [8.663, 4.085, 9.143], [6.89, 0.959, 10.292], [3.513, 9.569, 10.084], [9.797, 4.396, 14.157], [4.5, 6.274, 11.643], [1.907, 1.779, 9.419], [4.102, 1.516, 13.828], [9.102, 10.183, 6.722], [2.8, 1.732, 5.386], [9.939, 0.973, 8.951], [10.328, 8.041, 25.187], [5.449, 9.472, 19.598], [8.343, 2.66, 21.54], [6.827, 2.794, 25.19], [1.608, 5.167, 21.883], [1.58, 4.087, 25.561], [3.327, 1.318, 23.8], [5.073, 0.03, 21.992], [10.326, 9.293, 23.604], [3.327, 2.792, 25.187], [6.712, 9.462, 21.4], [1.665, 6.546, 20.472], [1.557, 10.462, 21.893], [8.612, 6.409, 19.686], [8.578, 1.648, 25.614], [3.327, 6.569, 23.802], [6.828, 6.568, 23.801], [8.576, 9.337, 25.562], [8.578, 5.456, 24.089], [8.626, 9.958, 21.967], [10.328, 6.571, 23.798], [1.576, 1.646, 25.612], [1.438, 1.124, 20.12], [3.992, 1.415, 17.748], [6.849, 5.156, 19.999], [10.033, 3.653, 21.592], [3.328, 8.042, 25.189], [5.077, 1.646, 25.613], [7.21, 7.662, 20.442], [3.876, 4.882, 12.107], [10.327, 1.32, 23.801], [1.76, 7.991, 21.837], [3.331, 5.196, 19.887], [5.078, 6.896, 25.614], [2.257, 2.44, 17.353], [6.826, 9.292, 23.605], [10.326, 4.043, 23.607], [1.243, 0.8, 17.936], [10.44, 9.042, 21.592], [6.721, 3.829, 21.518], [6.829, 8.041, 25.188], [3.852, 9.196, 17.338], [8.645, 5.221, 21.957], [5.073, 4.087, 25.562], [8.574, 4.088, 25.564], [6.589, 3.095, 13.347], [6.828, 1.319, 23.802], [5.003, 2.838, 21.214], [8.58, 6.896, 25.614], [5.077, 0.206, 24.089], [10.189, 7.232, 20.708], [10.199, 2.29, 19.733], [3.327, 4.043, 23.604], [3.196, 3.646, 21.296], [5.322, 6.603, 20.443], [1.576, 0.207, 24.086], [5.078, 5.309, 21.959], [5.077, 5.457, 24.089], [5.076, 9.336, 25.562], [8.576, 0.208, 24.088], [6.827, 4.041, 23.606], [8.528, 5.027, 17.894], [3.488, 9.168, 21.474], [1.575, 9.337, 25.56], [5.101, 6.278, 18.29], [1.038, 8.48, 16.545], [3.327, 9.291, 23.604], [10.327, 2.792, 25.19], [10.328, 9.408, 17.89], [1.576, 5.457, 24.089], [1.576, 6.896, 25.614], [3.408, 7.626, 20.027], [5.162, 8.04, 21.84], [6.601, 0.514, 14.007], [9.283, 7.796, 18.33], [8.16, 2.544, 18.148], [8.408, 3.434, 13.444], [1.424, 2.588, 21.655], [3.22, 6.827, 16.473], [1.011, 6.02, 15.125], [1.557, 6.296, 18.234], [6.732, 5.781, 15.886], [0.186, 9.893, 19.786], [6.164, 0.351, 17.562], [7.69, 0.807, 18.181], [3.537, 5.738, 18.108], [4.477, 10.325, 18.365], [2.544, 2.71, 19.449], [0.354, 3.443, 17.412], [9.692, 3.449, 18.573], [9.035, 2.022, 13.207], [5.914, 3.669, 17.344], [5.758, 1.551, 13.177], [7.258, 4.42, 16.694], [5.28, 9.089, 12.039], [7.644, 0.202, 19.7], [3.192, 10.479, 19.797], [1.572, 6.873, 16.536], [2.386, 2.706, 15.395], [3.426, 4.286, 17.381], [10.082, 4.767, 19.791], [8.87, 0.02, 17.213]]}, "structure_after_r2SCAN": {"cell_angstrom": [10.5, 10.5, 31.0], "elements": "O O Si O O O O O O O Si O O O Si Si O O Si Si O O Si Si O O Si O Si Si O Si Si Si Si Si O Si Si O Si O Si O O O O O Si O O O O O O Si O O O O O O O Si O O Si O O O O O Hf O O Hf O O O O O Hf Hf Hf O Hf O O O O Hf O O O Hf O O Hf Hf O O O O O O O Hf O O O Hf Hf Hf O O O O O O O O Hf O O O Hf Hf Hf O Hf O Hf O O Hf O O O O Hf Hf Hf O O O O O O V O O O O O O O V V Tc O O V O O V Tc O O O V O O O O", "tags": "010111010010110100001001011111000111000000000101000011110111110111111000211212212211112222212211112211211212211121122121221121121222211211221221111111111111111111111111111111", "positions_angstrom": [[8.918, 8.432, 8.565], [2.574, 9.687, 12.52], [9.775, 1.052, 7.331], [7.826, 10.181, 10.295], [9.611, 8.394, 11.045], [5.763, 1.095, 11.43], [4.837, 8.443, 8.163], [9.816, 6.868, 13.18], [6.283, 1.078, 8.779], [0.777, 1.049, 6.744], [6.523, 8.051, 12.078], [5.702, 6.305, 5.734], [0.613, 0.402, 11.273], [4.898, 6.39, 10.087], [7.134, 6.383, 6.607], [1.108, 10.36, 12.71], [3.78, 4.45, 5.479], [2.109, 9.531, 5.619], [1.842, 8.138, 6.46], [5.511, 2.351, 8.133], [7.805, 8.505, 12.979], [2.535, 3.349, 7.433], [4.111, 5.93, 6.13], [8.883, 3.407, 10.563], [6.579, 3.515, 7.91], [10.434, 9.398, 13.3], [0.484, 1.482, 10.096], [3.333, 7.407, 11.78], [9.409, 8.317, 12.649], [8.381, 8.695, 10.039], [4.159, 5.885, 7.754], [8.142, 3.76, 7.632], [2.794, 3.078, 9.002], [2.574, 2.122, 13.755], [2.386, 4.328, 11.694], [0.271, 5.667, 13.633], [8.94, 2.442, 7.032], [2.239, 0.499, 6.317], [9.228, 8.556, 6.974], [8.087, 7.658, 6.205], [5.133, 6.892, 8.597], [8.111, 5.044, 6.607], [3.501, 2.99, 6.169], [4.367, 2.756, 9.202], [4.866, 2.257, 6.659], [10.398, 2.867, 10.691], [2.849, 6.98, 5.811], [8.581, 4.339, 11.855], [3.508, 9.333, 8.492], [3.264, 0.193, 7.598], [6.653, 6.576, 8.149], [2.259, 8.384, 8.029], [7.125, 7.806, 10.572], [1.279, 5.274, 12.424], [2.302, 2.859, 12.338], [3.677, 8.982, 11.598], [0.204, 7.961, 6.517], [2.34, 4.25, 10.061], [7.842, 2.21, 10.604], [5.82, 6.645, 12.518], [7.902, 3.59, 15.4], [1.419, 0.979, 13.832], [8.663, 4.085, 9.143], [6.899, 0.976, 10.283], [3.497, 9.567, 10.087], [9.87, 4.454, 14.151], [4.498, 6.282, 11.638], [1.919, 1.782, 9.437], [4.097, 1.56, 13.744], [9.102, 10.183, 6.722], [2.8, 1.732, 5.386], [9.939, 0.973, 8.951], [10.511, 8.51, 24.826], [5.643, 9.932, 19.168], [8.538, 3.152, 21.182], [7.01, 3.263, 24.828], [1.775, 5.637, 21.526], [1.764, 4.556, 25.2], [3.511, 1.787, 23.439], [5.235, 0.492, 21.604], [10.509, 9.762, 23.242], [3.511, 3.261, 24.826], [6.898, 9.943, 21.042], [1.841, 7.022, 20.129], [1.746, 10.933, 21.528], [8.79, 6.96, 19.258], [8.761, 2.117, 25.253], [3.511, 7.038, 23.441], [7.012, 7.037, 23.44], [8.759, 9.806, 25.2], [8.761, 5.925, 23.728], [8.814, 10.429, 21.604], [10.512, 7.04, 23.437], [1.76, 2.115, 25.251], [1.615, 1.606, 19.781], [4.058, 1.786, 17.283], [7.051, 5.678, 19.644], [10.221, 4.15, 21.244], [3.511, 8.511, 24.828], [5.26, 2.115, 25.252], [7.389, 8.181, 20.038], [3.873, 4.88, 12.074], [10.51, 1.789, 23.44], [1.925, 8.456, 21.498], [3.468, 5.658, 19.501], [5.261, 7.365, 25.252], [2.354, 2.93, 17.015], [7.01, 9.761, 23.244], [10.51, 4.512, 23.246], [1.345, 1.295, 17.586], [10.62, 9.514, 21.226], [6.927, 4.333, 21.152], [7.012, 8.51, 24.827], [4.073, 9.602, 16.962], [8.829, 5.69, 21.619], [5.257, 4.556, 25.201], [8.757, 4.557, 25.202], [6.631, 3.113, 13.3], [7.011, 1.788, 23.441], [5.211, 3.329, 20.841], [8.763, 7.365, 25.253], [5.261, 0.675, 23.728], [10.366, 7.721, 20.315], [10.4, 2.795, 19.379], [3.51, 4.511, 23.243], [3.411, 4.133, 20.94], [5.506, 7.079, 20.064], [1.76, 0.676, 23.725], [5.232, 5.784, 21.581], [5.26, 5.926, 23.728], [5.26, 9.805, 25.201], [8.759, 0.676, 23.728], [7.01, 4.51, 23.245], [8.658, 5.558, 17.485], [3.654, 9.623, 21.13], [1.759, 9.806, 25.199], [5.239, 6.762, 17.925], [1.188, 8.945, 16.184], [3.511, 9.76, 23.243], [10.511, 3.261, 24.828], [10.511, 9.977, 17.504], [1.76, 5.926, 23.728], [1.76, 7.365, 25.253], [3.582, 8.094, 19.688], [5.352, 8.517, 21.456], [6.585, 0.542, 14.004], [9.456, 8.355, 17.94], [8.261, 3.102, 17.973], [8.458, 3.49, 13.434], [1.618, 3.07, 21.294], [3.342, 7.248, 16.095], [1.056, 6.278, 14.982], [1.707, 6.781, 17.905], [6.75, 6.07, 15.489], [0.368, 10.372, 19.426], [6.307, 0.956, 17.246], [7.833, 1.36, 17.892], [3.68, 6.209, 17.72], [4.626, 10.775, 17.985], [2.774, 3.134, 19.094], [0.48, 3.946, 17.067], [9.842, 3.96, 18.254], [9.092, 2.072, 13.242], [6.017, 4.192, 17.296], [5.774, 1.588, 13.15], [7.31, 4.828, 16.453], [5.256, 9.097, 12.042], [7.776, 0.726, 19.398], [3.346, 10.9, 19.388], [1.686, 7.329, 16.218], [2.409, 3.033, 15.063], [3.544, 4.752, 16.99], [10.225, 5.279, 19.425], [9.014, 0.608, 16.914]]}, "run_times": ["melt and quench of 2 cells with the learned potential PET-MAD, 64 runs (174 atoms): 2,580 to 5,944 s each on 4 vCPUs (AMD EPYC, Intel Xeon).", "r²SCAN relaxation, 127 runs (174 atoms): 127 to 1,290 s each on 16 vCPUs (AMD EPYC, Intel Xeon).", "HSE06 single point, 4 runs (174 atoms): 1,443 to 2,003 s each on 16 vCPUs (Intel Xeon)."]}